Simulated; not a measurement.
{"formula": "Y3Pt2Ga9", "space_group": "Immm", "property": "plasma frequency and Fermi velocity", "method": {"name": "r²SCAN", "program": "The DFT code and BoltzTraP2 26.3.1", "known_error": "In our tests on 28 metals, its plasma frequencies missed the measured ones by 13% in the median and were mostly too high, most of all in the magnets Fe and FeSn, at 1.7 and 2.6 times the measured."}, "notes": ["BoltzTraP2 interpolated the bands from 154 irreducible k-points. The sums over the Fermi surface are at 300 K, without spin–orbit coupling. The plasma frequency is Drude's, unscreened. All electrons are taken to have one mean free path λ, which isn't calculated. Correlations that make electrons heavier are left out."], "structure": {"cell": {"a": 4.184, "b": 9.99, "c": 12.248}, "sites": [["Y", "2a", 0, 0, 0], ["Y", "4i", 0, 0, 0.3233], ["Pt", "4h", 0, 0.2287, 0.5], ["Ga", "2d", 0.5, 0, 0.5], ["Ga", "8l", 0, 0.2794, 0.1292], ["Ga", "8l", 0, 0.3748, 0.3312]], "relaxed_in": "r²SCAN", "starting_structure": "a calculated one from the Materials Project"}, "values": {"plasma_frequency_eV": 3.9, "rms_fermi_velocity_1e5_m_per_s": 6.13, "resistivity_times_mean_free_path_1e-16_ohm_m2": 21.4, "lowest_plasma_frequency_eV": 2.76, "highest_plasma_frequency_eV": 4.51, "resistivity_times_mean_free_path_along_best_axis_1e-16_ohm_m2": 16.3, "resistivity_times_mean_free_path_along_worst_axis_1e-16_ohm_m2": 36.0}, "ground_state": {"method": "r²SCAN", "program": "dft", "energy_above_hull_meV_per_atom": 11, "magnetic_order": "none"}, "notes_on_the_results": {"notes": ["The plasma frequency is 4.51 eV along a, 4.19 along b and 2.76 along c, with a root mean square of 3.90.", "The resistivity times λ is 16.3 × 10⁻¹⁶ Ω m² along a, 19.5 along b and 36.0 along c, with a harmonic mean of 21.4."]}, "run_times": {"this_property": ["r²SCAN single point with band energies, 3 runs (14 atoms, 192 k-points): from 10 s (bands at 60 k-points) to 17 s (bands at 320 k-points) on 16 vCPUs (AMD EPYC), summing to 37 s.", "BoltzTraP2, band interpolation and Boltzmann transport, 2 runs (14 atoms, 5 bands): 5 s (60 irreducible k-points) and 6 s (154 irreducible k-points) on 4 vCPUs (AMD EPYC).", "Together these used 11 vCPU-minutes."]}}